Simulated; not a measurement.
{"formula": "CsLaP4O12", "space_group": "P2_1", "property": "relaxed structure and ground state", "method": {"name": "r²SCAN", "program": "dft", "in_general": "The crystal is relaxed with density functional theory in a plane-wave PAW code, using r²SCAN, a meta-GGA functional, with spin. DFT starts from a learned potential's guess (PET-MAD or PET-OMat) where that lies near the starting structure, and from the starting structure too where the guess goes far. A few collinear magnetic orders are tried wherever a moment survives, and the relaxation keeps the starting symmetry unless such an order lowers it. All this is at 0 K, for perfectly ordered crystals, without zero-point energy, spin–orbit coupling, a Hubbard U or long-range dispersion forces."}, "structure": {"cell": {"a": 7.262, "b": 9.34, "c": 8.883, "beta": 99.41}, "sites": [["Cs", "2a", 0.173, 0.0025, 0.1777], ["La", "2a", 0.2968, 0.837, 0.6973], ["P", "2a", 0.1479, 0.4621, 0.5441], ["P", "2a", 0.1956, 0.41, 0.2278], ["P", "2a", 0.4158, 0.6111, 0.072], ["P", "2a", 0.4392, 0.2299, 0.6267], ["O", "2a", 0.0038, 0.8674, 0.8161], ["O", "2a", 0.0355, 0.8883, 0.4897], ["O", "2a", 0.1591, 0.5979, 0.6316], ["O", "2a", 0.2281, 0.4917, 0.3893], ["O", "2a", 0.2291, 0.5382, 0.1157], ["O", "2a", 0.2926, 0.3546, 0.6406], ["O", "2a", 0.3445, 0.2999, 0.2312], ["O", "2a", 0.3458, 0.0893, 0.5931], ["O", "2a", 0.3557, 0.6826, 0.924], ["O", "2a", 0.424, 0.783, 0.4676], ["O", "2a", 0.427, 0.0068, 0.9102], ["O", "2a", 0.4559, 0.7346, 0.1984]], "relaxed_in": "r²SCAN", "starting_structure": "a measured one from the Crystallography Open Database", "before_relaxation": {"space_group": "P2_1", "cell": {"a": 7.218, "b": 9.254, "c": 8.864, "beta": 99.38}, "sites": [["Cs", "2a", 0.174, 0, 0.1749], ["La", "2a", 0.2978, 0.8346, 0.6973], ["P", "2a", 0.1474, 0.459, 0.544], ["P", "2a", 0.1946, 0.411, 0.2282], ["P", "2a", 0.4168, 0.6121, 0.0731], ["P", "2a", 0.4393, 0.2267, 0.6251], ["O", "2a", 0.005, 0.8675, 0.8175], ["O", "2a", 0.0374, 0.8892, 0.489], ["O", "2a", 0.1624, 0.5924, 0.6349], ["O", "2a", 0.2231, 0.4913, 0.3886], ["O", "2a", 0.2305, 0.54, 0.117], ["O", "2a", 0.2875, 0.3465, 0.6333], ["O", "2a", 0.3433, 0.3007, 0.2329], ["O", "2a", 0.3521, 0.0841, 0.5941], ["O", "2a", 0.3567, 0.6851, 0.9257], ["O", "2a", 0.423, 0.7828, 0.4651], ["O", "2a", 0.4263, 0.0062, 0.9106], ["O", "2a", 0.4607, 0.7361, 0.1993]]}}, "values": {"volume_Å3_per_atom": 16.51, "density_g_per_cm3": 3.28, "formation_energy_eV_per_atom": -2.669, "cohesive_energy_eV_per_atom": 5.57, "band_gap_eV": 6.07, "least_direct_gap_eV": 6.07, "magnetic_order": "none"}, "measured": ["Measured at an unlisted temperature: a = 7.218 Å, b = 9.254 Å, c = 8.864 Å and β = 99.38° (Sun et al., Acta Crystallographica E, 2004; COD 2203259). The relaxed volume is 1.8% larger. In the measured cell, the relaxed fractional coordinates put every atom within 0.10 Å of its measured place."], "notes_on_the_results": {"notes": ["Relaxed CsLaP₄O₁₂: space group P2_1, 36 atoms in the primitive cell, 16.51 Å³ per atom, 3.28 g/cm³", "Neighbours: Cs has 10 O at 3.05 to 3.79 Å [3 more O at 4.05 to 4.15 Å]. La has 8 O at 2.43 to 2.60 Å. P1, P2, P3 and P4 have 4 O at 1.48 to 1.62 Å. O1 has 1 P at 1.49 Å, 1 La at 2.54 Å and 2 Cs at 3.48 and 3.65 Å. O2, O3, O7 and O11 have 1 P at 1.48 to 1.49 Å, 1 La at 2.47 to 2.60 Å and 1 Cs at 3.05 to 3.29 Å. O4 and O6 have 2 P at 1.60 to 1.61 Å (132 to 144° apart). O5 and O12 have 2 P at 1.60 to 1.62 Å (131 to 133° apart) and 1 Cs at 3.22 to 3.60 Å. O8 and O10 have 1 P at 1.49 Å, 1 La at 2.43 to 2.58 Å and 1 Cs at 3.55 to 3.79 Å. O9 has 1 P at 1.48 Å and 1 La at 2.46 Å. The shortest Cs–P distance is 3.68 Å.", "Formation energy: −2.669 eV per atom, from bcc Cs (space group Im-3m), double hcp La (space group P6_3/mmc), black P (space group Cmce; measured enthalpies usually start from red P or else from white P, which lies higher) and O₂ molecules.", "Magnetism: no moments survive from a start with parallel spins.", "Band gap (r²SCAN): 6.07 eV, direct, at a point near k = (0.16, 0.22, 0.4). The conduction bands are as low at the zone-boundary point k = (0, 0, 0.5), to within 0.01 eV. Here k is in the reciprocal axes of the conventional cell."]}, "run_times": {"this_calculation": ["The learned potential PET-MAD, first guess at the structure, which DFT may not use (36 atoms): 20 s on 4 vCPUs (AMD EPYC).", "r²SCAN single point, 2 runs (36 atoms): 18 s (16 k-points, spin-polarised) and 22 s (60 k-points) on 16 vCPUs (AMD EPYC).", "r²SCAN relaxation (36 atoms, 16 k-points, 9 steps): 30 s on 16 vCPUs (AMD EPYC).", "r²SCAN single point with band energies, 2 runs (36 atoms, 16 k-points): 46 s (bands at 70 k-points) and 47 s (bands at 61 k-points) on 16 vCPUs (AMD EPYC).", "Together these used 45 vCPU-minutes."]}}